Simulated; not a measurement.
{"material": "AlN with Zn on 16.7% of the cation sites and Si on 16.7% of the cation sites, stress-free", "series": ["AlN with 8 X on cation sites and 8 Si on cation sites, in a cell of 48 formula units, stress-free: the element X changes", "AlN with 8 Zn on cation sites and 8 X on cation sites, in a cell of 48 formula units, stress-free: the element X changes", "AlN with n Zn on cation sites and n Si on cation sites, in a cell of 48 formula units, stress-free: the number n changes"], "method": "Plane-wave PAW DFT in our DFT code, with static nuclei, in a neutral periodic cell of 48 formula units, Al32Zn8Si8N48. Structures were searched with the learned potential PET-MAD, which also proposed the steps, and relaxed on r²SCAN+rVV10's forces at the k-point (¼, ¼, ¼). Values in r²SCAN, PBEsol and LDA are each relaxed again in that functional, on its own lattice, and HSE06's are single points on the r²SCAN+rVV10 structures. Energies, gaps and charges are taken on four k-points that include Γ, after a search for lower electronic states, which also tries spin in the main method, and in the others if the gap is narrow. A gap is between the last filled and the first empty level there, a defect's included. The smooth cutoff is centred at 570 eV, or 510 eV in HSE06. The cell's size and c/a are free, and it keeps its hexagonal shape. The cations are in one fixed quasi-random arrangement. Coordinations are Hoppe's effective ones, with their weighted bond lengths. The dopants' and vacancies' sites aren't searched again in the reversed state, so it can differ in energy. Uniform reversal is a climbing elastic band on which the columns of atoms along c are held in step. The atoms are otherwise free. A barrier is its top over the starting state. That top wasn't tested for a second unstable direction, so a lower way may lie beside it. The polarisation is half the charge that a reversal moves along c, by Berry phases. Those phases, and the images' and the reversed state's energies, are at (¼, ¼, ¼). The steepest slope is the field along c at which the band's own path would run downhill throughout. Nothing is relaxed in a field, so it only estimates the intrinsic coercive field. Real films switch by nuclei and moving walls, at lower fields. The free path holds no atoms, and its barrier depends on the cell's size. It was searched with PET-MAD, on which its way between the saddles rests. The other methods have only the saddle that is highest in the main one.", "known_errors": ["The checks against measurements give mean differences, for r²SCAN+rVV10 unless another method is named. Our marks were set beforehand. A value's is in brackets, and changes between compositions or stresses have to be within 50% of their size, with 80% going the right way.", "The polarisation, against the remanent one of AlScN, AlBN, AlYN, AlGdN, GaScN and ZnMgO films: 7% off on 15 values (mark 10%); the changes are 37% off; 6 of 6 go the right way. This met our marks.", "The steepest slope of a uniform reversal's energy against its polarisation, in stress-free cells, against alloy films' coercive fields: 4.0 times as large on 9 values (mark 50%). This missed our marks. In clamped AlScN it's 6 times. Films switch by nuclei and moving walls.", "That slope's relative changes, against those of coercive fields: the changes are 39% off; 12 of 14 go the right way. This met our marks.", "Barriers have no measured values. Other dopants weren't checked, nor the effects of vacancies.", "VASP's r²SCAN+rVV10 differs by 1% on 6 barriers (of 228 meV per formula unit on average).", "In undoped crystals, on 24 barriers (of 409 meV per formula unit on average), the differences from the RPA are 3% for r²SCAN+rVV10, 4% for r²SCAN, 8% for PBEsol, 4% for LDA and 2% for HSE06.", "The free path is searched twice, the second time harder, and the lower sound one is kept. ", "Our DFT code warns that the Berry phases' mesh is coarse, but 2×2×4 k-points changed 7 polarisations by 0.2% at most.", "Another quasi-random arrangement of the dopants changed 12 uniform barriers by 4% on average, and 19 meV per formula unit at most."], "starting_state": {"r²SCAN+rVV10": {"a_A": 3.098, "c_A": 4.998, "c_over_a": 1.613, "mean_u": 0.3792, "least_and_most_buckling_of_a_column_A": [0.5, 0.71], "volume_per_cation_site_A3": 20.77, "by_element": {"Al": {"coordination": 3.9, "bond_A": 1.881, "bader_charge_e": 2.5}, "Zn": {"coordination": 3.9, "bond_A": 2.007, "bader_charge_e": 1.11}, "Si": {"coordination": 3.9, "bond_A": 1.767, "bader_charge_e": 3.15}, "N": {"coordination": 3.7, "bond_A": 1.867, "bader_charge_e": -2.38}}}, "gap_eV": {"r²SCAN+rVV10": 3.09, "HSE06": 3.97}}, "uniform_reversal": {"by the layered hexagonal structure": {"motion": "Each buckled layer flattens, and buckles the other way.", "barrier_meV_per_formula_unit": {"r²SCAN+rVV10": 332.2, "r²SCAN": 342.2, "PBEsol": 291.3, "LDA": 293.4, "HSE06": 328.1}, "polarisation_uC_per_cm2": {"r²SCAN+rVV10": 138.1, "r²SCAN": 137.7, "PBEsol": 137.4, "LDA": 139.8}, "steepest_slope_as_a_field_there_and_back_MV_per_cm": {"r²SCAN+rVV10": [40.4, 40.3], "r²SCAN": [42.0, 41.8], "PBEsol": [35.6, 35.6], "LDA": [36.4, 36.3]}, "reversed_state's_energy_meV_per_formula_unit": {"r²SCAN+rVV10": 0.0, "r²SCAN": 0.1, "PBEsol": 0.2, "LDA": 0.1}, "r²SCAN+rVV10": {"anions'_mean_travel_against_the_cations_A": 1.207, "effective_charge_of_an_anion_over_that_travel_e": -2.97, "images": {"charge_switched_uC_per_cm2": [0.0, 7.4, 18.0, 33.9, 58.3, 93.1, 138.9, 184.1, 218.0, 242.1, 258.1, 268.7, 276.3], "energy_meV_per_formula_unit": [0.0, 21.3, 75.5, 155.0, 245.0, 312.2, 332.5, 312.4, 245.5, 155.6, 75.7, 21.7, 0.0], "largest_force_left_eV_per_A": 0.05}}, "top": {"r²SCAN+rVV10": {"a_A": 3.28, "c_A": 4.209, "c_over_a": 1.283, "mean_u": 0.5007, "least_and_most_buckling_of_a_column_A": [-0.01, 0.0], "volume_per_cation_site_A3": 19.6, "by_element": {"Al": {"coordination": 4.4, "bond_A": 1.937, "bader_charge_e": 2.52}, "Zn": {"coordination": 4.5, "bond_A": 2.049, "bader_charge_e": 1.16}, "Si": {"coordination": 4.2, "bond_A": 1.817, "bader_charge_e": 3.15}, "N": {"coordination": 4.2, "bond_A": 1.921, "bader_charge_e": -2.4}}}, "gap_eV": {"r²SCAN+rVV10": 2.65, "HSE06": 3.52}}}}, "lowest_free_path_found": {"search": "PET-MAD relaxed 10 paths, towards 1 reversed state. The one that was kept, by its r²SCAN+rVV10 top, began as the route by the layered hexagonal structure, taken by single columns. It has 18 high summits in PET-MAD, of which r²SCAN+rVV10 refined 1.", "barrier_meV_per_formula_unit": {"r²SCAN+rVV10": 92.9, "r²SCAN": 89.5, "PBEsol": 90.3, "LDA": 93.7, "HSE06": 90.3}, "r²SCAN+rVV10": {"barrier_eV_per_cell": 4.46, "barrier_over_the_lowest_uniform_one": 0.28, "columns_at_the_top": {"under a fifth of the way": 11, "on their way": 1, "over four fifths of the way": 12}}, "top": {"r²SCAN+rVV10": {"a_A": 3.103, "c_A": 5.068, "c_over_a": 1.633, "mean_u": 0.51, "least_and_most_buckling_of_a_column_A": [-0.73, 0.74], "volume_per_cation_site_A3": 21.13, "by_element": {"Al": {"coordination": 3.9, "bond_A": 1.879, "bader_charge_e": 2.5}, "Zn": {"coordination": 3.8, "bond_A": 2.001, "bader_charge_e": 1.11}, "Si": {"coordination": 3.7, "bond_A": 1.758, "bader_charge_e": 3.13}, "N": {"coordination": 3.7, "bond_A": 1.863, "bader_charge_e": -2.38}}}, "gap_eV": {"r²SCAN+rVV10": 2.77, "HSE06": 3.66}}}, "changes": {"from": "AlN, stress-free", "the barrier to uniform reversal by the layered hexagonal structure, in meV per formula unit": {"r²SCAN+rVV10": 106.0, "r²SCAN": 107.4, "PBEsol": 96.8, "LDA": 99.3, "HSE06": 104.5, "methods_agree_on_the_sign": "yes"}, "the barrier on the lowest free path found, in meV per formula unit": {"r²SCAN+rVV10": -2.1, "r²SCAN": -1.9, "PBEsol": -2.2, "LDA": -2.3, "HSE06": -1.7, "methods_agree_on_the_sign": "too close to tell"}, "the polarisation that reverses by the layered hexagonal structure, in μC/cm²": {"r²SCAN+rVV10": 3.1, "r²SCAN": 3.0, "PBEsol": 3.6, "LDA": 3.8, "methods_agree_on_the_sign": "yes"}}, "r²SCAN+rVV10_structure_at_the_top_by_the_layered_hexagonal_structure": {"cell_A": [[9.839, 0.0, 0.0], [0.0, 11.361, 0.0], [0.0, 0.0, 8.418]], "fractional_positions": {"Al": "0.0014 0.9963 0.9715; 0.1675 0.2504 0.9707; 0.0013 0.1651 0.2192; 0.9992 0.9953 0.4668; 0.1681 0.2492 0.4670; 0.0007 0.1647 0.7193; 0.1628 0.4148 0.7181; 0.9968 0.6665 0.2199; 0.1707 0.9135 0.2191; 0.0048 0.5008 0.4666; 0.9940 0.6656 0.7178; 0.1663 0.9147 0.7200; 0.3355 0.1676 0.2226; 0.4975 0.4183 0.2203; 0.4962 0.2540 0.4828; 0.3301 0.4999 0.9558; 0.4999 0.7486 0.9660; 0.5009 0.9211 0.2164; 0.5024 0.7494 0.4746; 0.5037 0.9178 0.7244; 0.8360 0.2519 0.9669; 0.6630 0.1734 0.2229; 0.6673 0.0016 0.4679; 0.8348 0.2485 0.4725; 0.6675 0.1676 0.7187; 0.8368 0.4158 0.7121; 0.6679 0.4962 0.9616; 0.8293 0.9202 0.2110; 0.6643 0.5006 0.4790; 0.8301 0.7545 0.4688; 0.6725 0.6677 0.7245; 0.8322 0.9195 0.7265", "Zn": "0.1694 0.4147 0.2190; 0.3376 0.0025 0.9675; 0.3372 0.0003 0.4718; 0.3295 0.1594 0.7163; 0.5020 0.4188 0.7199; 0.3390 0.6715 0.7230; 0.6648 0.0081 0.9706; 0.8314 0.7512 0.9678", "Si": "0.0034 0.4989 0.9696; 0.1656 0.7440 0.9603; 0.1636 0.7456 0.4789; 0.4989 0.2561 0.9613; 0.3326 0.6632 0.2191; 0.3299 0.5014 0.4822; 0.8336 0.4182 0.2260; 0.6664 0.6613 0.2184", "N": "0.0027 0.9974 0.2207; 0.1631 0.2447 0.2176; 0.9985 0.1649 0.4669; 0.1730 0.4243 0.4787; 0.0027 0.9998 0.7182; 0.1558 0.2539 0.7208; 0.9986 0.1645 0.9723; 0.1572 0.4238 0.9588; 0.9835 0.5008 0.2146; 0.1732 0.7398 0.2219; 0.0089 0.6669 0.4656; 0.1554 0.8951 0.4675; 0.9963 0.5017 0.7232; 0.1573 0.7469 0.7188; 0.0165 0.6549 0.9727; 0.1520 0.8927 0.9724; 0.3304 0.9986 0.2169; 0.5025 0.2567 0.2168; 0.3344 0.1785 0.4564; 0.4896 0.4286 0.4583; 0.3322 0.9847 0.7228; 0.5064 0.2490 0.7289; 0.3431 0.1876 0.9837; 0.4983 0.4162 0.9824; 0.3377 0.5115 0.2261; 0.4980 0.7316 0.2241; 0.3213 0.6632 0.4543; 0.5108 0.9077 0.4608; 0.3252 0.5004 0.7115; 0.5129 0.7497 0.7194; 0.3229 0.6689 0.9880; 0.5062 0.9054 0.9801; 0.6687 0.0086 0.2326; 0.8345 0.2637 0.2188; 0.6663 0.1759 0.4698; 0.8364 0.4187 0.4625; 0.6680 0.0037 0.7059; 0.8356 0.2527 0.7207; 0.6608 0.1886 0.9726; 0.8453 0.4234 0.9764; 0.6777 0.4989 0.2212; 0.8235 0.7434 0.2307; 0.6659 0.6624 0.4543; 0.8346 0.9169 0.4671; 0.6798 0.5048 0.7200; 0.8336 0.7493 0.7059; 0.6580 0.6573 0.9886; 0.8386 0.9205 0.9705"}}, "run_times": ["one route's r²SCAN+rVV10 relaxations and elastic bands in our DFT code, with starts and steps from PET-MAD (96 atoms): 634 s on 8 vCPUs (AMD EPYC).", "a search for paths with PET-MAD, and its r²SCAN+rVV10 saddles in our DFT code, 2 runs (96 atoms): 3,114 to 6,314 s each on 16 vCPUs (AMD EPYC).", "r²SCAN+rVV10 single points in our DFT code, with a search for lower electronic states and Bader charges (96 atoms): 245 s on 16 vCPUs (AMD EPYC).", "the phases, bands and saddle relaxed again in r²SCAN, in our DFT code, with steps from PET-MAD (96 atoms): 455 s on 8 vCPUs (AMD EPYC).", "r²SCAN single points in our DFT code, with a search for lower electronic states (96 atoms): 57 s on 16 vCPUs (AMD EPYC).", "the phases, bands and saddle relaxed again in PBEsol, in our DFT code, with steps from PET-MAD (96 atoms): 555 s on 8 vCPUs (AMD EPYC).", "PBEsol single points in our DFT code, with a search for lower electronic states (96 atoms): 38 s on 16 vCPUs (AMD EPYC).", "the phases, bands and saddle relaxed again in LDA, in our DFT code, with steps from PET-MAD (96 atoms): 504 s on 8 vCPUs (AMD EPYC).", "LDA single points in our DFT code, with a search for lower electronic states (96 atoms): 35 s on 16 vCPUs (AMD EPYC).", "HSE06 single points in our DFT code, with a search for lower electronic states (96 atoms): 42 s on one H200.", "r²SCAN+rVV10 single points in our DFT code, with a search for lower electronic states and Berry phases (96 atoms): 86 s on 16 vCPUs (AMD EPYC).", "r²SCAN single points in our DFT code, with a search for lower electronic states and Berry phases (96 atoms): 92 s on 16 vCPUs (AMD EPYC).", "PBEsol single points in our DFT code, with a search for lower electronic states and Berry phases (96 atoms): 57 s on 16 vCPUs (AMD EPYC).", "LDA single points in our DFT code, with a search for lower electronic states and Berry phases (96 atoms): 57 s on 16 vCPUs (AMD EPYC)."]}